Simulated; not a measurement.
{"formula": "ErFeB4", "space_group": "Pbam", "property": "plasma frequency and Fermi velocity", "method": {"name": "r²SCAN", "program": "Our DFT code and BoltzTraP2 26.3.1", "known_error": "In our tests on 28 metals, its plasma frequencies missed the measured ones by 13% in the median and were mostly too high, most of all in the magnets Fe and FeSn, at 1.7 and 2.6 times the measured."}, "notes": ["BoltzTraP2 interpolated the bands from 670 irreducible k-points. The sums over the Fermi surface are at 300 K, without spin–orbit coupling. The plasma frequency is Drude's, unscreened. All electrons are taken to have one mean free path λ, which isn't calculated. Correlations that make electrons heavier are left out.", "These are the figures of the magnetic order that is given, and can change much with that order.", "The remaining notes are on the crystal's structure and ground state.", "Er is calculated as trivalent, with its 4f electrons held in the core, so their moment and levels are left out. Its PAW file is pslibrary's, regenerated with an added f projector that was set by agreement with VASP.", "r²SCAN can give a metal moments that are too large, or that the real one lacks, and can choose the wrong order."], "caution": "The crystal's structure or ground state is in some doubt; see the notes after the results.", "values": {"plasma_frequency_eV": 2.15, "rms_fermi_velocity_1e5_m_per_s": 2.93, "resistivity_times_mean_free_path_1e-16_ohm_m2": 33.2, "lowest_plasma_frequency_eV": 1.68, "highest_plasma_frequency_eV": 2.45, "resistivity_times_mean_free_path_along_best_axis_1e-16_ohm_m2": 27.0, "resistivity_times_mean_free_path_along_worst_axis_1e-16_ohm_m2": 49.9}, "structure": {"cell": {"a": 5.858, "b": 11.333, "c": 3.382}, "sites": [["Er", "4g", 0.127, 0.1499, 0], ["Fe", "4g", 0.1284, 0.4148, 0], ["B", "4h", 0.0228, 0.6915, 0.5], ["B", "4h", 0.1128, 0.5469, 0.5], ["B", "4h", 0.1385, 0.9679, 0.5], ["B", "4h", 0.2179, 0.816, 0.5]], "relaxed_in": "r²SCAN", "starting_structure": "a calculated one from the Materials Project"}, "ground_state": {"method": "r²SCAN", "program": "our DFT code", "energy_above_hull_meV_per_atom": 0, "magnetic_order_without_4f_moments": "antiferromagnetic", "kind_of_order_is_decided_in_this_method": false}, "notes_on_the_results": {"notes": ["The plasma frequency is 2.45 eV along c, 2.23 along a and 1.68 along b, with a root mean square of 2.15. On their own k-mesh, these sums have 0.19 states per eV and atom at the Fermi level.", "The resistivity times λ is 27.0 × 10⁻¹⁶ Ω m² along c, 30.0 along a and 49.9 along b, with a harmonic mean of 33.2.", "The remaining notes are on the crystal's structure and ground state.", "The magnetic order is undecided, since the lowest states are too close to rank with confidence."]}, "run_times": {"this_property": ["Our DFT code, r²SCAN single point with band energies, 6 runs (24 atoms, 396 k-points, spin-polarised): from 38 s (bands at 95 k-points) to 69 s (bands at 320 k-points) on 16 vCPUs (AMD EPYC), summing to 5.3 min.", "BoltzTraP2, band interpolation and Boltzmann transport, 3 runs (24 atoms, 14 bands): from 3 s (95 irreducible k-points) to 5 s (670 irreducible k-points) on 4 vCPUs (AMD EPYC), summing to 12 s.", "Together these used 86 vCPU-minutes."]}}